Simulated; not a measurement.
{"formula": "Rb3LaCe2Se6", "space_group": "C2/m", "property": "refractive index and optical absorption", "method": {"name": "r²SCAN+rVV10 by independent particles, moved to HSE06's gap, without excitons, local fields, phonons or spin–orbit coupling", "program": "dft", "known_error": "We have no test on magnets, and in our tests on 54 other crystals with direct gaps over 1.2 eV, it missed the refractive index measured below the gap by 3% on average."}, "notes": ["Spin–orbit coupling, which is left out, splits a partly filled f shell, and may change the gap and this spectrum markedly.", "The onsets share the error of HSE06's gap. We have no test on such magnets, and in our tests on 44 magnetic insulators of 3d metals HSE06 missed the measured gap by 0.7 eV on average.", "Coordinates of k are in the reciprocal axes of the conventional cell.", "The remaining notes are on the crystal's structure and ground state.", "r²SCAN leaves the 4f electron of trivalent Ce at the Fermi level, which can make an insulator a metal. A partly filled 4f shell has several states in r²SCAN, and a calculation can end in one that is up to 0.1 eV per atom above the lowest.", "r²SCAN+rVV10 can choose the wrong magnetic order, or give one to a crystal that really has none."], "caution": "Some of these results are doubtful; see the notes after them.", "structure": {"cell": {"a": 7.638, "b": 13.23, "c": 8.279, "beta": 107.91}, "sites": [["Rb", "2a", 0, 0, 0], ["Rb", "4g", 0, 0.3335, 0], ["La", "2d", 0, 0.5, 0.5], ["Ce", "4h", 0, 0.1668, 0.5], ["Se", "4i", 0.2319, 0, 0.7035], ["Se", "8j", 0.2359, 0.3321, 0.7035]], "relaxed_in": "r²SCAN+rVV10", "starting_structure": "a calculated one from the Alexandria database"}, "values": {"refractive_index_at_long_wavelengths": 2.05, "electronic_permittivity": 4.19, "refractive_index_at_589_nm": 2.11, "refractive_index_at_589_nm_by_polarisation": {"perpendicular to the ab plane": 2.03, "along b": 2.14, "along a": 2.14}, "birefringence_at_long_wavelengths": 0.093, "birefringence_at_589_nm": 0.109, "abbe_number": 24, "onset_of_direct_absorption_at_1_per_μm_eV": 3.24, "onset_above_band_gap_eV": 0.22, "onset_of_direct_absorption_at_10_per_μm_eV": 5.08, "direct_absorption_at_589_nm_per_μm": 0, "efficiency_of_an_ideal_solar_cell_0.5_μm_thick_by_direct_absorption_percent": 1.4}, "ground_state": {"method": "r²SCAN+rVV10", "program": "dft", "energy_above_hull_meV_per_atom": 0, "magnetic_order": "antiferromagnetic", "kind_of_order_is_decided_in_this_method": false}, "notes_on_the_results": {"notes": ["Every transition is moved up by 2.17 eV, which makes the least direct gap 3.24 eV, as in HSE06. The band gap in HSE06 is 3.02 eV, and without phonons nothing is absorbed between the two.", "The transition across r²SCAN+rVV10's least direct gap, at the zone-boundary point k = (0, 1, 0.5), is forbidden or nearly so: its Kane energy 2|p|²/m is under 0.01 eV. The first transition at that point whose mean Kane energy is 1 eV or more lies 2.46 eV higher.", "Some polarisation reaches 1 per μm at 3.24 eV, but from 3.34 to 3.57 eV none does, and only at 3.88 eV do they all. The first polarisation lies along a and the last at 31° from c, 76° apart. In between, the strongest absorption falls back to 0.45 per μm, at 3.38 eV.", "Up to 10 eV, the mean ε₂, smoothed by 0.1 eV, has peaks of 6.3 at 5.8 eV and 7.6 at 8.6 eV.", "Sunlight (AM1.5G) offers 1.7 mA/cm² above the band gap of 3.02 eV, of which a film 500 nm thick on a mirror, with no reflection at its front, absorbs 0.6 by direct transitions. With only the radiative loss of a perfect absorber with that gap, a film's efficiency would be 1.4%. That is as uncertain as the absorption near the edge.", "The shift exceeds the gap that it corrects, so the strength of the absorption near the edge is uncertain. Where that absorption is strong, the index is uncertain too, even at long wavelengths. In a magnet one shift for all transitions is crude, and those within an ion's own shell, which colour many such crystals, are missing. r²SCAN+rVV10 misplaces the f levels of La and Ce, so the transitions from or to them are unreliable.", "A weaker band lies below the main absorption, and the onset at 1 per μm may be either's.", "The remaining notes are on the crystal's structure and ground state.", "The magnetic order is undecided, since the lowest states are too close to rank with confidence.", "The gap depends on the order: in r²SCAN+rVV10 and on the same k-points, another state, with a net moment of 2.0 μB per formula unit, has a gap that is 0.11 eV narrower.", "Beside the open 4f shell of trivalent Ce, the gap in r²SCAN+rVV10 usually opens at the 4f levels, and one of this size was typically a third of HSE06's in our tests."]}, "run_times": {"this_property": ["HSE06 single point with band energies (12 atoms, 3×3×3 k-mesh, bands at 8 k-points, spin-polarised): 12 min on 16 vCPUs (Intel Xeon).", "r²SCAN+rVV10 single point with independent-particle optics, 2 runs (12 atoms, 100 k-points, spin-polarised): 2.0 min (1 k-point for the optics, 57 empty bands) and 18 min (105 empty bands, k·p interpolation between the k-points) on 16 vCPUs (Intel Xeon).", "Together these used 8.5 vCPU-hours."]}}